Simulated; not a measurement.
{"formula": "BaCuN", "space_group": "C2/c", "property": "surface energy and work function", "of": {"face": "(1 0 0)", "termination": "half a plane of Cu, with Ba at 1.15 Å beneath it as cut"}, "method": {"name": "r²SCAN on a slab", "program": "dft", "known_error": "In our r²SCAN tests, work functions were 0.2 eV too low on average and up to 0.7 (37 faces of 16 crystals), and five elements' mean surface energies within 21% of measurement; compounds' are untested."}, "notes": ["The surface stress is rough: in our test on one face of a metal, it went from 0.8 to 1.9 N/m with the mesh and the thickness.", "The cut leaves half of one plane on each side, and a face that ends in a whole plane can have very different values.", "The cut breaks 11.3 Ba–Cu (3.31 to 3.46 Å), 7.6 Ba–N (2.99 Å), 3.8 Cu–Cu (2.47 Å) and 3.8 Cu–N (1.87 Å) bonds per nm², for the two new faces together.", "The slab is bare and stoichiometric. A learned potential (PET-OMat) chose its cut and starting positions, from which r²SCAN relaxed it. A reconstruction may have been missed, and no other thickness was tried."], "caution": "Some of these results are doubtful; see the notes after them.", "structure": {"cell": {"a": 14.402, "b": 5.574, "c": 9.494, "beta": 102.79}, "sites": [["Ba", "4e", 0, 0.2827, 0.25], ["Ba", "8f", 0.1684, 0.2383, 0.6292], ["Cu", "4c", 0.25, 0.25, 0], ["Cu", "8f", 0.0743, 0.2315, 0.9413], ["N", "4a", 0, 0, 0], ["N", "8f", 0.1587, 0.457, 0.8942]], "relaxed_in": "r²SCAN", "starting_structure": "a measured one from the Crystallography Open Database", "slab": {"atoms": 36, "thickness_A": 14.0, "surface_cell": {"a": 5.57, "b": 9.49, "gamma": 90.0}}}, "values": {"surface_energy_J_per_m2": 0.99, "work_function_eV": 2.71, "tensile_surface_stress_averaged_over_directions_N_per_m": 0.2, "outer_atoms_move_out_from_slab_middle_A": {"Cu": 0.03}}, "ground_state": {"method": "r²SCAN", "program": "dft", "energy_above_hull_meV_per_atom": 0, "magnetic_order": "none"}, "notes_on_the_results": {"notes": ["Those differ slightly, which adds to the error of any difference between the runs, and can by itself fail a check.", "The slab has a gap of 0.11 eV, at whose middle the Fermi level is taken.", "Another cut of this face gives 1.04 J/m², as the mean of its two sides.", "The remaining notes are on the crystal's structure and ground state.", "The ground state's bands, in r²SCAN, touch or overlap only slightly, and that functional can close a real gap."]}, "run_times": {"this_property": ["The learned potential PET-OMat, first guess at the structure, which DFT may not use (18 atoms): 10 s on 4 vCPUs (AMD EPYC).", "The learned potential PET-OMat, screening and relaxations of candidate slabs, 4 runs: from 73 s (at most 112 atoms, 1 face) to 10 min (at most 112 atoms, 15 faces) on 16 vCPUs, summing to 15 min.", "r²SCAN relaxation in a fixed cell, 5 runs (cell with vacuum): from 46 s (36 atoms, 28 k-points, 5 steps) to 2.2 min (72 atoms, 21 k-points, 5 steps) on 16 vCPUs (AMD EPYC), summing to 6.1 min.", "r²SCAN single point, 7 runs: from 33 s (18 atoms, 600 k-points) to 3.7 min (36 atoms, 70 k-points, cell with vacuum) on 16 vCPUs, summing to 12 min.", "r²SCAN single point (18 atoms, 490 k-points): 6.7 min on 4 vCPUs (Intel Xeon Platinum 8124M).", "r²SCAN single point (72 atoms, 40 k-points, cell with vacuum): 16 min on 16 vCPUs (AMD EPYC).", "r²SCAN single point with band energies (36 atoms, 60 k-points, bands at 18 k-points, cell with vacuum): 3.5 min on 16 vCPUs (Intel Xeon).", "Together these used 15 vCPU-hours.", "These runs were for 5 cuts of its faces together."]}}